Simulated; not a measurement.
{"formula": "ZnSnO3", "space_group": "Pnma", "property": "electric field gradients and quadrupole couplings", "method": {"name": "r²SCAN", "program": "dft", "known_error": "In our tests on 74 crystals, 83 quadrupole couplings of various elements lay typically 10% from the measured ones, and within 25% four times in five, though small ones can be far off."}, "notes": ["The gradients are for atoms at rest. Vzz is the tensor's principal value of largest size. A coupling is the size of eQVzz/h, for the isotope's tabulated quadrupole moment Q (Stone, IAEA, INDC(NDS)-0833, 2021). A site's number counts its element's sites in the structure's order.", "Spin–orbit coupling is left out, which can move the gradients at and beside Sn. In our tests it moved some heavy elements' by next to nothing, and Bi's in Bi₂Se₃ by over half.", "The remaining notes are on the crystal's structure and ground state.", "The gap of an oxide of Zn, Cd, In or tetravalent Sn in r²SCAN is often half the real one."], "caution": "Some of these results are doubtful; see the notes after them.", "structure": {"cell": {"a": 5.323, "b": 7.809, "c": 5.292}, "sites": [["Zn", "4c", 0.0293, 0.25, 0.4927], ["Sn", "4a", 0, 0, 0], ["O", "4c", 0.4077, 0.25, 0.3735], ["O", "8d", 0.1727, 0.5701, 0.3317]], "relaxed_in": "r²SCAN", "starting_structure": "a calculated one from the Open Quantum Materials Database"}, "values": {"sites": {"Zn": {"Vzz_1e21_V_per_m2": -4.84, "asymmetry": 0.7, "Vzz_axis": "at 45° to its shortest bond (to O)", "isotope": "67Zn", "quadrupole_coupling_size_MHz": 14.3, "highest_NQR_line_MHz": 3.97}, "Sn": {"Vzz_1e21_V_per_m2": 8.72, "asymmetry": 0.47}, "O1": {"Vzz_1e21_V_per_m2": 4.03, "asymmetry": 0.84, "isotope": "17O", "quadrupole_coupling_size_MHz": 2.5, "highest_NQR_line_MHz": 0.678}, "O2": {"Vzz_1e21_V_per_m2": -8.49, "asymmetry": 0.73, "isotope": "17O", "quadrupole_coupling_size_MHz": 5.25, "highest_NQR_line_MHz": 1.45}}}, "ground_state": {"method": "r²SCAN", "program": "dft", "energy_above_hull_meV_per_atom": 73, "magnetic_order": "none"}, "notes_on_the_results": {"notes": ["Where the asymmetry is near 1, Vzz's sign and axis say little.", "The remaining notes are on the crystal's structure and ground state.", "Another structure of this formula, one from the Materials Project in space group R3c, lies 41 meV per atom below the crystal."]}, "run_times": {"this_property": ["r²SCAN single point with electric field gradients (20 atoms, 200 k-points): 20 s on 4 vCPUs (AMD EPYC)."]}}